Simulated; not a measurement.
{"formula": "YNiBi", "space_group": "F-43m", "property": "phonon spectrum", "method": {"name": "harmonic phonons by finite displacements in r²SCAN", "program": "The DFT code for the forces and phonopy 4.13 for the interpolation, with our own scripts for the force constants and sums", "known_error": "In our tests of r²SCAN on insulators without moments, the highest optical frequency at Γ, without any longitudinal shift, was typically 1.3% from the measured one (91 crystals) and the entropy at 298 K 1.2% (62), with nine in ten within about 6 and 4%, but one soft polar mode was 30% too low."}, "notes": ["The force constants are from frozen waves at 8 distinct wavevectors, on a superlattice that is at least 18 Å across.", "The LO–TO splitting is from Born charges and ε∞ found by perturbation theory with r²SCAN.", "The optical frequencies at Γ are without the shift of the longitudinal modes.", "The sums over the modes are given whether or not the crystal survives to each temperature, and leave out anharmonicity and thermal expansion.", "An instability between the calculated wavevectors could be missed, as could a weak one to a uniform strain.", "The Debye temperature is that of a Debye spectrum with the same mean frequency, and can lie far from the usual one, which rests on the sound waves.", "The dispersion's lines are in the reciprocal axes of the conventional cell, and run from Γ up to the wave that doubles the primitive cell. A point with * is interpolated, which is least sure for the lowest branches, and can make a real mode imaginary. At ζ = 0 the longitudinal modes have their shift for that direction.", "The vibrations are calculated without spin–orbit coupling, which can shift them with such heavy atoms.", "The remaining notes are on the crystal's structure and ground state.", "Without spin–orbit coupling, the gap in r²SCAN of a compound of Pb, Bi or Po can be far wider than the real one, as it is in PbTe and Bi₂Te₃."], "structure": {"cell": {"a": 6.449}, "sites": [["Y", "4a", 0, 0, 0], ["Ni", "4c", 0.25, 0.25, 0.25], ["Bi", "4b", 0.5, 0.5, 0.5]], "relaxed_in": "r²SCAN", "starting_structure": "a calculated one from the Materials Project"}, "values": {"has_imaginary_modes": false, "highest_frequency_cm-1": 195, "optical_frequencies_at_gamma_cm-1": [148, 148, 148, 180, 180, 180], "highest_longitudinal_frequency_at_gamma_cm-1": 192, "frequencies_at_zone_boundary_cm-1": {"X": [73, 78, 78, 134, 134, 165, 178, 178, 180], "L": [89, 89, 109, 127, 127, 164, 172, 172, 179]}, "dispersion_cm-1": {"(ζ, 0, 0)": {"ζ = 0": [0, 0, 0, 148, 148, 149, 180, 180, 192], "ζ = 1/4*": [28, 28, 57, 144, 146, 146, 181, 181, 191], "ζ = 1/2": [52, 52, 99, 132, 143, 143, 181, 181, 188], "ζ = 3/4*": [70, 70, 87, 137, 137, 152, 179, 179, 183], "ζ = 1": [73, 78, 78, 134, 134, 165, 178, 178, 180]}, "(ζ, ζ, 0)": {"ζ = 0": [0, 0, 0, 148, 148, 149, 180, 180, 192], "ζ = 1/4*": [39, 50, 72, 142, 142, 147, 175, 182, 194], "ζ = 1/2": [67, 90, 103, 125, 145, 149, 171, 175, 187], "ζ = 3/4*": [73, 89, 90, 128, 141, 163, 172, 175, 181], "ζ = 1": [73, 78, 78, 134, 134, 165, 178, 178, 180]}, "(ζ, ζ, ζ)": {"ζ = 0": [0, 0, 0, 148, 148, 149, 180, 180, 192], "ζ = 1/8*": [29, 29, 45, 146, 146, 147, 179, 179, 194], "ζ = 1/4": [56, 56, 83, 141, 141, 146, 176, 176, 195], "ζ = 3/8*": [79, 79, 104, 133, 133, 152, 173, 173, 189], "ζ = 1/2": [89, 89, 109, 127, 127, 164, 172, 172, 179]}}, "density_of_states": {"bin_width_cm-1": 10, "percent_of_modes": [0, 0, 0, 1, 1, 2, 3, 8, 8, 7, 3, 0, 4, 12, 11, 4, 6, 19, 10, 2]}, "mean_frequency_cm-1": 134, "mean_frequency_by_element_cm-1": {"Y": 152, "Ni": 150, "Bi": 98}, "debye_temperature_of_the_mean_frequency_K": 256, "widest_gap_cm-1": 13, "branch_groups": [{"branches": 3, "range_cm-1": [0, 109], "kinetic_energy_percent": {"Bi": 77, "Y": 15}}, {"branches": 6, "range_cm-1": [122, 195], "kinetic_energy_percent": {"Ni": 46, "Y": 42, "Bi": 11}}], "zero_point_energy_meV_per_atom": 24.8, "vibrational_free_energy_meV_per_atom": {"50 K": 24, "100 K": 19, "200 K": -3, "298 K": -37, "600 K": -186, "1000 K": -442}, "vibrational_entropy_J_per_K_mol_atoms": {"50 K": 4.3, "100 K": 14.0, "200 K": 28.5, "298 K": 37.9, "600 K": 55.0, "1000 K": 67.7}, "isochoric_heat_capacity_J_per_K_mol_atoms": {"50 K": 9.2, "100 K": 18.3, "200 K": 23.0, "298 K": 24.0, "600 K": 24.7, "1000 K": 24.9}, "isochoric_specific_heat_at_298_K_J_per_g_K": 0.202, "mean_on_site_force_constant_N_per_m": {"Y": 128, "Ni": 81, "Bi": 134}, "rms_displacement_along_one_axis_at_298_K_Å": {"Y": 0.076, "Ni": 0.086, "Bi": 0.073}, "rms_displacement_along_one_axis_at_0_K_Å": {"Y": 0.038, "Ni": 0.045, "Bi": 0.03}}, "ground_state": {"method": "r²SCAN", "program": "dft", "energy_above_hull_meV_per_atom": 0, "magnetic_order": "none"}, "notes_on_the_results": {"notes": ["The zone's boundary is listed only where a wave doubles the cell. The softest mode there has 74% of its kinetic energy on Bi and 26% on Y, and moves the atoms mostly along the wavevector. Bi moves furthest."]}, "run_times": {"this_property": ["r²SCAN single point, 3 runs (3 atoms, 1,024 k-points): 9 to 30 s each on 4 vCPUs (AMD EPYC), summing to 66 s.", "r²SCAN single point, 21 runs: from 14 s (6 atoms, 512 k-points) to 36 s (12 atoms, 256 k-points) on 16 vCPUs (AMD EPYC), summing to 9.1 min.", "r²SCAN DFPT permittivity and Born charges with their ground state (3 atoms, 7×7×7 k-mesh, further k-points of its own for the field's response): 23 s on 4 vCPUs (AMD EPYC).", "phonopy, phonon spectrum and thermal properties from given force constants (3 atoms): 2 s on 4 vCPUs (AMD EPYC).", "phonopy, phonon density of states from given force constants (3 atoms): 2 s on 4 vCPUs (AMD EPYC).", "phonopy, phonon dispersion from given force constants (3 atoms): 2 s on 4 vCPUs (AMD EPYC).", "Together these used 2.5 vCPU-hours."]}}